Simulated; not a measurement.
{"formula": "Mn5Si3", "space_group": "P6_3/mcm", "property": "relaxed structure and ground state", "method": {"name": "rVV10", "program": "VASP 6.6.1", "in_general": "The crystal is relaxed with density functional theory in VASP, a plane-wave PAW code, using rVV10, a nonlocal van der Waals functional, with spin. DFT starts from a learned potential's guess (PET-MAD or PET-OMat) where that lies near the starting structure, and from the starting structure too where the guess goes far. A few collinear magnetic orders are tried wherever a moment survives, and the relaxation keeps the starting symmetry unless such an order lowers it. All this is at 0 K, for perfectly ordered crystals, without zero-point energy, spin–orbit coupling or a Hubbard U. VASP gives the energies, forces and stresses, and our own optimiser moves the atoms and the cell, with the stress corrected for the finite cutoff.", "caveats": ["This functional's exchange is a GGA's, which makes a magnetic insulator's gap far too narrow, or closes it. In our test rev-vdW-DF2 gave NiCl₂ 1.0 eV, where HSE06 gave 4.2."]}, "notes": ["This functional's exchange is a GGA's, which makes a magnetic insulator's gap far too narrow, or closes it. In our test rev-vdW-DF2 gave NiCl₂ 1.0 eV, where HSE06 gave 4.2."], "caution": "Some of these results are doubtful; see the notes after them.", "structure": {"cell": {"a": 6.781, "c": 4.656}, "sites": [["Mn", "4d", "1/3", "2/3", 0], ["Mn", "6g", 0.2358, 0, 0.25], ["Si", "6g", 0.6039, 0, 0.25]], "relaxed_in": "rVV10", "starting_structure": "a measured one from the Crystallography Open Database", "before_relaxation": {"space_group": "P6_3/mcm", "cell": {"a": 6.91, "c": 4.814}, "sites": [["Mn", "4d", "1/3", "2/3", 0], ["Mn", "6g", 0.2358, 0, 0.25], ["Si", "6g", 0.5992, 0, 0.25]]}}, "values": {"volume_Å3_per_atom": 11.59, "density_g_per_cm3": 6.43, "formation_energy_eV_per_atom": -0.285, "band_gap_eV": 0.0, "magnetic_order": "antiferromagnetic", "net_spin_moment_μB_per_formula_unit": 0.0, "largest_atomic_spin_moment_μB": 2.34}, "measured": ["Measured at an unlisted temperature: a = 6.910 Å and c = 4.814 Å (Acta Chemica Scandinavica, 1960; COD 9016260). The relaxed volume is 6.9% smaller. In the measured cell, the relaxed fractional coordinates put every atom within 0.04 Å of its measured place."], "notes_on_the_results": {"notes": ["Relaxed Mn₅Si₃: space group P6_3/mcm, 16 atoms in the primitive cell, 11.59 Å³ per atom, 6.43 g/cm³", "Neighbours: Mn1 has 8 Mn (2 at 2.33 and 6 at 2.90 Å) and 6 Si at 2.38 Å. Mn2 has 5 Si (2 at 2.34, 1 at 2.50 and 2 at 2.57 Å) and 10 Mn (2 at 2.77, 4 at 2.82 and 4 at 2.90 Å). Si has 9 Mn at 2.34 to 2.57 Å and 2 Si at 2.72 Å.", "Formation energy: −0.285 eV per atom, from antiferromagnetic γ-Mn (space group I4/mmm, not its usual form) and Si (space group Fd-3m).", "Magnetism: undecided, since the lowest states are too close to rank with confidence. One has a net moment of 0.5 μB per formula unit, and the results here are for another, which is antiferromagnetic, with no net moment. Spins are opposed in 2/3 of the Mn2–Mn2 pairs at 2.77 Å and in 2/3 at 2.82 Å. The spins form alternating (100) layers, 1.4 to 3.1 Å apart. The moments within atomic spheres, whose radii are about 0.4 of each atom's shortest bond and so grow with it, are Mn1 ±0.22; Mn2 ±2.34 and ±0.78 μB.", "This is the lowest state found from 60 collinear starts. On the structure to which parallel spins first relaxed, rougher runs with fewer k-points give the states these energies in meV per magnetic atom, by the share of pairs that are opposed: 2/3 of Mn2–Mn2 at 2.77 Å, 2/3 at 2.80 Å and 2/3 at 4.23 Å (0.9 to 1.6 μB on only 3/5 of the Mn), −23; 2/3 of Mn2–Mn2 at 2.77 Å, 2/3 at 2.80 Å and none at 4.23 Å (0.9 to 1.4 μB on only 3/5 of the Mn), −20; 2/3 of Mn2–Mn2 at 2.77 Å, 2/3 at 2.80 Å and none at 4.23 Å (0.8 to 1.4 μB on only 3/5 of the Mn), −20; no moments, 0. The order that ends lowest has 2/3 of Mn2–Mn2 at 2.77 Å, 2/3 at 2.80 Å, 1/3 of Mn1–Mn2 at 2.87 Å and 2/3 of Mn2–Mn2 at 4.23 Å opposed. With each relaxed and with the full k-points, this state lies 33 meV per magnetic atom below parallel spins. The list leaves out further states, from −19.3 up. The atoms that count as magnetic here are 3/5 of the Mn.", "By our own fit to the orders' energies, the couplings compete. So a non-collinear order, which this search leaves out, may be lower.", "Parallel spins gain 2.1 meV per magnetic atom over the state without moments, to which they first led, when they are relaxed from the opposed order's symmetrised structure and larger moments. The comparison of the orders is with that state.", "This order strains the crystal by up to 0.6% and shifts atoms by up to 0.05 Å, which is averaged out in the structure above.", "Band gap (rVV10): none, so it is a metal. The density of states at the Fermi level, averaged over about 0.1 eV, is 1.03 per eV per atom."], "on_the_method": {"caveats": ["By our own fit to the orders' energies, the couplings compete. So a non-collinear order, which this search leaves out, may be lower."]}}, "run_times": {"this_calculation": ["VASP, rVV10 single point, 68 runs: from 48 s (16 atoms, 175 k-points, light settings) to 81 min (16 atoms, 175 k-points, spin-polarised, light settings) on 32 vCPUs, summing to 23 h.", "The learned potential PET-OMat, finite-difference Hessian to precondition DFT's relaxation, 9 runs: from 6 s to 11 s (both of those: 16 atoms) on 4 vCPUs, summing to 85 s.", "VASP, rVV10 relaxation, 9 runs (spin-polarised): from 10 min (16 atoms, 175 k-points, 4 steps) to 60 min (16 atoms, 175 k-points, 8 steps) on 32 vCPUs, summing to 4.8 h.", "VASP, rVV10 single point with band energies (32 atoms, 162 k-points, bands at 84 k-points, spin-polarised): 39 min on 32 vCPUs (AMD EPYC).", "Together these used 897 vCPU-hours."]}}